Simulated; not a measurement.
{"formula": "FrSc(SeO4)2", "space_group": "P-3", "property": "point defect", "of": {"defect": "interstitial Sc"}, "method": {"name": "r²SCAN supercell at one k-point, searched from several starting structures in PBEsol, corrected for its size, and set against HSE06's band edges", "program": "VASP 6.6.1, with our DFT code for the band edges and the permittivity, and pydefect 0.10.1 for the correction", "known_error": "This sort of defect wasn't checked systematically, but donors' levels deeper than 0.1 eV were 0.4 eV from measured ones on average, and anion vacancies' 0.6 eV; formation energies were 0.5 eV off for Schottky and Frenkel pairs, nearly all in halides, and a like calculation of neutral oxygen vacancies was 0.8 eV off."}, "notes": ["Charges from +3 to +1 were calculated, in a supercell of 48 atoms whose images lie 10.5 Å apart. There, at one mean-value k-point, away from Γ, VASP relaxed four defect structures with PBEsol, and then, with r²SCAN, the best at each charge that the defect held. A relaxation stops, often at its first step in the second functional, once it is predicted to gain under 4 meV more in the first or 8 meV in the second, and that gain is counted. One that runs out of steps may have up to 50 meV left. The size correction (after Kumagai and Oba) uses a static permittivity of 7.2 to 7.3 by axis.", "The band edges are HSE06's, by our DFT code, 6.2 eV apart. Aligned by the mean electrostatic potential, HSE06's valence-band top lies 0.83 eV below r²SCAN's, and its conduction-band bottom 0.55 eV above r²SCAN's, whose gap is 4.83 eV with the supercell's settings. These values leave out spin–orbit coupling, which narrows the ground state's gap by 0.04 eV. Unless it is said below, a deep level stays put while those edges move, so its depth changes by that edge's shift.", "Only its likeliest places were calculated, so a lower one may have been missed.", "The remaining notes are on the crystal's structure and ground state.", "Nearly all the compounds of Fr from which the hull is built are copies of like elements' compounds, so a missing competing phase is likelier than usual.", "The gap in r²SCAN is typically 20 to 30% too narrow, by our tests."], "caution": "Some of these results are doubtful; see the notes after them.", "values": {"stable_charges": null, "transition_levels": null, "formation_energy_with_fermi_level_at_valence_band_top_eV": null, "formation_energy_with_fermi_level_in_mid_gap_eV": null}, "structure": {"cell": {"a": 5.263, "c": 9.144}, "sites": [["Fr", "1a", 0, 0, 0], ["Sc", "1b", 0, 0, 0.5], ["Se", "2d", "1/3", "2/3", 0.304], ["O", "2d", "1/3", "2/3", 0.1271], ["O", "6g", 0.0678, 0.3486, 0.3646]], "relaxed_in": "r²SCAN", "starting_structure": "a guess, made by putting other elements into another crystal's structure, with its cell estimated from like compounds, by learned potentials and a fit to DFT's volumes"}, "ground_state": {"method": "r²SCAN", "program": "our DFT code", "energy_above_hull_meV_per_atom": 0, "magnetic_order": "none"}, "notes_on_the_results": {"notes": ["The defect's levels aren't settled, since at a charge of +3 and +1 the whole cell rearranged. Started from the same rearrangement, the perfect supercell gains nothing that matters in PBEsol, so the rearrangement is the defect's own, and reaches too far for this cell.", "These further numbers aren't settled. States at a charge of +3 and +1 aren't counted, since the whole cell rearranged. If they are counted, then by r²SCAN's own states, at +3 and +1, (+3/+1) lies 2.15 eV above the valence-band top. The formation energy in mid-gap is then 3.57 eV, under the conditions of growth that favour the defect most."]}, "run_times": {"this_property": ["Our DFT code, r²SCAN single point (12 atoms, 48 k-points): 10 s on 4 vCPUs (Intel Xeon).", "Our DFT code, HSE06 single point (12 atoms, 32 k-points): 19 s on 16 vCPUs (AMD EPYC).", "Our DFT code, r²SCAN single point with band energies (12 atoms, 144 k-points, bands at 4 k-points): 18 s on 4 vCPUs (Intel Xeon).", "Our DFT code, r²SCAN DFPT Γ-point phonons, permittivity and Born charges with their ground state (12 atoms, 48 k-points, 4×4×4 k-mesh for the field's response in a reduced basis, 128-point k-mesh for the sum of the electric susceptibility): 4.0 min on 16 vCPUs (Intel Xeon).", "pydefect, finite-size charge corrections, 6 runs: 2 s each on 4 vCPUs (Intel Xeon), summing to 12 s.", "Its runs, timed or not, include those on the perfect crystal, and any on an element, but not those behind its hull of competing phases."]}}